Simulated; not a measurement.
{"material": "amorphous SiO₂/largely crystalline HfO₂ with an oxide layer of 50% Cs and 50% Sc", "family": "dipole layers between amorphous silica and largely crystalline hafnia", "design": {"dopant": "Cs", "codopant": "Sc", "share": 50}, "added_cations_1e14_per_cm2": {"Cs": 3.63, "Sc": 3.63}, "method": "Learned potentials made this structure. NEP89 quenched the two films, and PET-MAD relaxed them, and then, with every mass set to 25 u, melted the middle of the stack at 5000 K, held it at 3200 K for 4.5 ps, cooled it to 1400 K in 9 ps and then to 100 K, and relaxed it. r²SCAN at 500 eV (PAW, Γ point, dipole correction) then relaxed it for up to 12 steps, towards 0.12 eV/Å. Atoms tagged 0 stayed where the potentials put them, and those tagged 2 moved as one body. The undoped stacks' and crystalline oxides' values were calculated beforehand in the DFT code, with the same PAW files. A threshold shift is the vacuum step of a blank, which is the same stack with a layer of HfO₂, less this stack's.", "check_against_measurements": "This method missed its check: for six elements, differences between mean shifts were 0.32 V off, where 0.25 was allowed and predicting no change gives 0.44. That supports a large change's direction, and not its size. The other quantities are unchecked. No measured shift was compared for Cs. Measured with Sc alone, in other stacks: −0.05 V for a whole film of its oxide, with fixed charge taken out (Adachi et al., ECS Transactions 11(4), 157, 2007).", "limits": "There is no silicon channel, gate metal or fixed charge, and the layer was put at the interface by hand. The potentials have no explicit long-range electrostatics. PET-MAD's energies favour large dipoles more than r²SCAN's do, so it probably exaggerates differences between layers. The slab's free faces can set its gap. The melt's height is fixed by an assumed volume for each oxide, which the added thickness mostly repeats.", "note": "This is one small glass. Its step scatters from glass to glass by 0.6 to 1.2 V, depending on the layer, so only the mean of many is a prediction. A state's shares are as the DFT code divides it among the atoms, and another division would give other shares.", "zero_of_the_shifts": "The blank only adds HfO₂ to HfO₂, which should shift nothing, yet its vacuum step lies 0.26 ± 0.05 V from that of the stack with no layer, for an unknown cause. So the zero of these shifts is unsure by about that much, and those from the blank were mostly more negative than the measured ones.", "threshold_shift_of_all_cells_V": {"mean": -1.004, "standard_error": 0.094, "cells": 127, "mean_from_the_stack_with_no_layer": -0.738}, "r2SCAN": {"vacuum_step_hafnia_less_silica_eV": -1.223, "slab_gap_eV": 3.743, "highest_filled_state_shares": {"O": 0.96, "Si": 0.02, "Hf": 0.0, "Cs": 0.01, "Sc": 0.02}, "lowest_empty_state_shares": {"O": 0.4, "Si": 0.0, "Hf": 0.6, "Cs": 0.0, "Sc": 0.0}, "threshold_shift_V": 0.489, "largest_force_left_eV_per_angstrom": 0.117, "dopants": {"Cs": {"effective_coordination_number": 6.63, "oxygen_bond_angstrom": 3.279, "share_of_its_oxygens_on_Si": 0.84, "share_of_its_oxygens_on_Hf": 0.2}, "Sc": {"effective_coordination_number": 4.05, "oxygen_bond_angstrom": 2.018, "share_of_its_oxygens_on_Si": 0.56, "share_of_its_oxygens_on_Hf": 0.38}}, "Si_O_Si_bridges": 43, "oxygens_on_one_Si": 11, "O_O_bonds": 0}, "structure_from_the_learned_potentials": {"cell_angstrom": [10.5, 10.5, 30.0], "elements": "O O Si O O O O O O O Si O O O Si Si O O Si Si O O Si Si O O Si O Si Si O Si Si Si Si Si O Si Si O Si O Si O O O O O Si O O O O O O Si O O O O O O O Si O O Si O O O O O O Hf Hf Hf O O O Hf O O O O O Hf O O O Hf Hf Hf O O O Hf O O O O O Hf O O O O O O O Hf O O O O Hf O Hf O O Hf Hf O O O Hf O O O O O Hf O Hf Hf Hf Hf O Hf O O O Hf O Hf Cs O Cs O O O Sc O Sc Cs Cs O O Sc O Sc", "tags": "1010001011010010111101101000001110001111111110101111000010000010000101112211222121112211111212222121121221212212111112122111222222211112111222211111111111111111", "positions_angstrom": [[8.813, 6.492, 13.497], [10.096, 2.97, 6.253], [3.08, 8.801, 11.07], [10.276, 7.886, 8.377], [8.275, 9.634, 7.733], [0.673, 5.413, 7.495], [0.778, 3.964, 10.83], [6.567, 9.819, 5.588], [1.294, 6.238, 9.85], [3.254, 10.381, 11.413], [7.968, 6.648, 6.602], [7.497, 8.039, 12.101], [10.433, 0.871, 7.798], [6.603, 4.826, 8.594], [8.424, 6.691, 11.919], [10.237, 1.318, 6.243], [3.042, 0.975, 13.849], [8.865, 1.593, 12.799], [8.455, 0.983, 14.278], [1.986, 5.064, 10.68], [8.426, 7.992, 5.746], [0.858, 9.997, 9.781], [2.182, 2.327, 17.186], [3.906, 7.888, 8.152], [5.232, 6.091, 10.835], [9.047, 0.356, 5.619], [1.273, 0.52, 8.629], [5.052, 3.951, 6.773], [8.095, 9.594, 6.12], [8.754, 8.41, 8.685], [3.571, 2.357, 11.508], [4.282, 6.344, 12.198], [4.183, 3.181, 10.253], [2.573, 0.771, 6.089], [4.541, 2.48, 7.224], [5.128, 10.182, 6.254], [3.971, 7.968, 12.127], [10.1, 1.063, 11.915], [0.018, 8.848, 10.841], [9.872, 7.335, 11.384], [6.362, 5.063, 10.263], [4.847, 5.966, 13.595], [2.763, 1.166, 12.289], [3.192, 4.384, 9.838], [1.129, 1.438, 12.312], [2.347, 10.496, 7.525], [7.815, 2.143, 15.16], [4.578, 6.407, 8.004], [0.157, 2.899, 9.749], [9.752, 1.779, 10.501], [7.778, 5.494, 10.981], [5.704, 3.613, 10.708], [7.896, 7.128, 8.171], [5.435, 1.147, 6.935], [3.135, 2.264, 6.427], [9.962, 4.317, 7.216], [10.051, 9.904, 12.109], [4.354, 2.448, 8.83], [2.32, 7.533, 7.914], [6.473, 6.124, 6.245], [8.878, 5.3, 6.492], [1.109, 0.936, 5.408], [3.864, 8.577, 9.63], [0.96, 6.769, 8.389], [9.624, 3.639, 8.662], [4.681, 8.892, 7.139], [5.628, 5.337, 7.396], [1.496, 2.055, 9.228], [3.78, 10.468, 5.329], [1.556, 8.355, 11.314], [2.829, 0.824, 17.007], [8.966, 9.13, 10.073], [5.802, 5.649, 22.66], [7.057, 2.147, 24.241], [8.733, 4.099, 19.205], [5.765, 2.131, 20.578], [8.525, 5.651, 22.847], [5.803, 2.148, 22.659], [5.765, 0.398, 24.616], [3.336, 7.354, 18.941], [5.763, 7.404, 24.616], [4.638, 9.23, 18.93], [8.321, 0.539, 17.462], [1.318, 9.228, 15.376], [0.51, 3.9, 24.608], [9.641, 7.399, 23.134], [9.91, 0.672, 14.96], [9.977, 7.43, 20.915], [8.52, 3.804, 17.334], [3.3, 0.357, 19.094], [8.688, 0.167, 19.272], [7.059, 9.146, 24.241], [2.206, 5.619, 19.02], [3.277, 2.15, 22.856], [5.805, 9.144, 22.658], [9.639, 3.899, 23.133], [0.511, 0.399, 24.608], [10.111, 5.576, 19.061], [8.527, 9.148, 22.848], [4.616, 3.939, 20.994], [4.506, 2.109, 19.048], [4.389, 7.402, 23.146], [7.586, 8.779, 19.492], [8.206, 7.397, 24.664], [2.951, 3.899, 24.668], [5.058, 7.393, 20.9], [5.763, 3.902, 24.616], [2.117, 9.179, 18.829], [8.204, 3.899, 24.66], [1.802, 9.148, 24.241], [9.905, 3.903, 21.033], [0.509, 7.399, 24.608], [4.705, 5.601, 18.931], [10.143, 9.231, 18.961], [5.947, 5.534, 20.472], [1.945, 0.464, 20.623], [0.645, 2.169, 20.544], [0.553, 5.643, 22.652], [7.032, 3.644, 20.234], [1.803, 5.647, 24.24], [7.058, 5.649, 24.241], [2.078, 7.45, 20.679], [4.579, 0.347, 20.994], [0.866, 2.351, 16.271], [9.64, 0.4, 23.135], [3.275, 9.152, 22.855], [2.95, 0.4, 24.671], [3.275, 5.651, 22.854], [0.55, 2.147, 22.654], [8.206, 0.398, 24.663], [4.391, 0.4, 23.147], [9.935, 0.362, 21.034], [9.053, 7.373, 18.946], [0.896, 9.157, 20.569], [5.901, 9.254, 20.482], [4.391, 3.902, 23.144], [1.933, 3.826, 20.749], [3.328, 3.975, 19.195], [7.042, 0.609, 20.37], [0.552, 9.144, 22.653], [8.523, 2.148, 22.847], [1.804, 2.149, 24.24], [2.949, 7.399, 24.669], [0.906, 5.65, 20.583], [1.243, 5.421, 14.876], [2.747, 5.624, 11.992], [4.656, 8.825, 14.973], [9.783, 7.443, 17.143], [7.645, 10.096, 14.072], [3.119, 3.628, 17.154], [1.004, 8.466, 17.097], [7.578, 5.983, 19.403], [9.198, 2.079, 16.637], [6.325, 4.616, 15.483], [6.469, 0.177, 10.912], [2.702, 7.378, 17.131], [9.639, 2.133, 19.137], [8.77, 8.599, 13.476], [1.88, 2.245, 18.822], [1.439, 0.592, 15.06]]}, "structure_after_r2SCAN": {"cell_angstrom": [10.5, 10.5, 30.0], "elements": "O O Si O O O O O O O Si O O O Si Si O O Si Si O O Si Si O O Si O Si Si O Si Si Si Si Si O Si Si O Si O Si O O O O O Si O O O O O O Si O O O O O O O Si O O Si O O O O O O Hf Hf Hf O O O Hf O O O O O Hf O O O Hf Hf Hf O O O Hf O O O O O Hf O O O O O O O Hf O O O O Hf O Hf O O Hf Hf O O O Hf O O O O O Hf O Hf Hf Hf Hf O Hf O O O Hf O Hf Cs O Cs O O O Sc O Sc Cs Cs O O Sc O Sc", "tags": "1010001011010010111101101000001110001111111110101111000010000010000101112211222121112211111212222121121221212212111112122111222222211112111222211111111111111111", "positions_angstrom": [[8.712, 6.504, 13.529], [10.096, 2.97, 6.253], [3.144, 8.789, 11.09], [10.276, 7.886, 8.377], [8.275, 9.634, 7.733], [0.673, 5.413, 7.495], [0.818, 3.994, 10.826], [6.567, 9.819, 5.588], [1.293, 6.267, 9.869], [3.384, 10.379, 11.33], [7.968, 6.648, 6.602], [7.499, 8.162, 12.174], [10.433, 0.871, 7.798], [6.603, 4.826, 8.594], [8.368, 6.772, 11.96], [10.237, 1.318, 6.243], [3.431, 0.964, 13.752], [9.277, 1.682, 13.171], [9.174, 1.0, 14.678], [2.022, 5.095, 10.687], [8.426, 7.992, 5.746], [0.852, 9.994, 9.765], [3.502, 2.086, 17.639], [3.906, 7.888, 8.152], [5.249, 6.132, 10.837], [9.047, 0.356, 5.619], [1.273, 0.52, 8.629], [5.052, 3.951, 6.773], [8.095, 9.594, 6.12], [8.754, 8.41, 8.685], [3.693, 2.386, 11.479], [4.326, 6.34, 12.227], [4.234, 3.229, 10.227], [2.573, 0.771, 6.089], [4.541, 2.48, 7.224], [5.128, 10.182, 6.254], [4.006, 7.964, 12.183], [10.287, 1.144, 12.039], [0.053, 8.906, 10.858], [9.871, 7.458, 11.554], [6.379, 5.118, 10.251], [4.945, 5.904, 13.593], [2.965, 1.156, 12.24], [3.222, 4.419, 9.824], [1.355, 1.426, 12.266], [2.347, 10.496, 7.525], [8.666, 2.075, 15.735], [4.578, 6.407, 8.004], [0.164, 2.924, 9.78], [9.778, 1.869, 10.667], [7.788, 5.607, 10.954], [5.757, 3.658, 10.689], [7.896, 7.128, 8.171], [5.435, 1.147, 6.935], [3.135, 2.264, 6.427], [9.962, 4.317, 7.216], [10.11, 9.99, 12.106], [4.354, 2.448, 8.83], [2.32, 7.533, 7.914], [6.473, 6.124, 6.245], [8.878, 5.3, 6.492], [1.109, 0.936, 5.408], [3.892, 8.524, 9.644], [0.96, 6.769, 8.389], [9.624, 3.639, 8.662], [4.681, 8.892, 7.139], [5.628, 5.337, 7.396], [1.473, 2.052, 9.24], [3.78, 10.468, 5.329], [1.597, 8.413, 11.338], [4.318, 0.678, 17.578], [8.98, 9.113, 10.08], [7.3, 5.555, 23.154], [8.555, 2.053, 24.736], [10.143, 3.999, 19.688], [7.174, 2.055, 21.068], [10.023, 5.558, 23.341], [7.3, 2.054, 23.154], [7.263, 0.305, 25.111], [4.735, 7.259, 19.366], [7.261, 7.31, 25.11], [6.074, 9.111, 19.431], [9.765, 0.418, 17.917], [2.457, 9.308, 15.897], [2.008, 3.806, 25.102], [11.139, 7.306, 23.629], [10.742, 0.783, 15.121], [11.429, 7.341, 21.409], [9.856, 3.722, 17.816], [4.755, 0.243, 19.569], [10.124, 0.094, 19.752], [8.557, 9.052, 24.736], [3.605, 5.525, 19.436], [4.775, 2.056, 23.35], [7.303, 9.051, 23.152], [11.137, 3.806, 23.628], [2.009, 0.305, 25.103], [11.526, 5.468, 19.56], [10.025, 9.055, 23.342], [6.04, 3.854, 21.483], [5.896, 2.038, 19.547], [5.887, 7.308, 23.64], [9.041, 8.702, 20.011], [9.704, 7.304, 25.159], [4.449, 3.806, 25.162], [6.509, 7.295, 21.409], [7.261, 3.808, 25.111], [3.55, 9.076, 19.339], [9.702, 3.806, 25.154], [3.3, 9.055, 24.736], [11.366, 3.825, 21.532], [2.007, 7.306, 25.103], [6.106, 5.493, 19.386], [11.587, 9.153, 19.448], [7.347, 5.438, 20.941], [3.394, 0.378, 21.11], [2.068, 2.068, 21.025], [2.051, 5.55, 23.146], [8.446, 3.556, 20.713], [3.301, 5.554, 24.734], [8.556, 5.556, 24.736], [3.518, 7.334, 21.136], [6.039, 0.256, 21.496], [2.143, 2.023, 16.74], [11.138, 0.307, 23.63], [4.772, 9.058, 23.35], [4.448, 0.306, 25.165], [4.773, 5.557, 23.348], [2.047, 2.054, 23.148], [9.704, 0.304, 25.157], [5.889, 0.307, 23.641], [11.382, 0.25, 21.528], [10.473, 7.275, 19.47], [2.346, 9.071, 21.06], [7.344, 9.16, 20.968], [5.889, 3.808, 23.639], [3.386, 3.72, 21.178], [4.714, 3.861, 19.592], [8.451, 0.542, 20.783], [2.05, 9.051, 23.148], [10.021, 2.055, 23.342], [3.302, 2.055, 24.734], [4.447, 7.306, 25.163], [2.35, 5.541, 21.051], [2.64, 5.334, 15.655], [2.801, 5.634, 11.996], [5.34, 8.743, 14.943], [11.225, 7.343, 17.679], [8.389, 10.092, 14.523], [4.372, 3.451, 17.553], [2.352, 8.483, 17.624], [8.997, 5.898, 19.918], [10.297, 2.012, 16.973], [7.124, 4.562, 15.374], [6.621, 0.336, 10.806], [4.076, 7.359, 17.559], [10.999, 2.047, 19.698], [8.982, 8.59, 13.433], [3.205, 2.122, 19.271], [2.196, 0.553, 15.263]]}, "run_times": ["melt and quench of 2 cells with the learned potential PET-MAD, 64 runs (160 atoms): 2,066 to 4,854 s each on 4 vCPUs (AMD EPYC, Intel Xeon).", "r²SCAN relaxation, 127 runs (160 atoms): 124 to 1,353 s each on 16 vCPUs (AMD EPYC, Intel Xeon).", "HSE06 single point, 4 runs (160 atoms): 469 to 1,361 s each on 16 vCPUs (AMD EPYC, Intel Xeon)."]}